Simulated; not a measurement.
{"formula": "Co3Ni2Ir6", "space_group": "P-1", "property": "Bader charges", "method": {"name": "r²SCAN, with Bader's analysis of the density", "program": "our DFT code", "known_error": "In our tests on over 100 crystals, our DFT code's and VASP's mean charges of an element differed by 0.01 e in the median, and by about 0.3 e at most, in perchlorates, where our DFT code's match a calculation with all the electrons."}, "notes": ["Sites are numbered by element in the order of the structure's list, and are given only where an element's atoms differ by 0.05 e or more.", "A Bader charge is not an oxidation state: in a salt it's usually smaller, and in an alloy it also counts how the atoms share the space.", "Our own script averages the atoms' charges, and gives any maximum of the density on a bond between two like atoms of a non-metal or metalloid to those atoms.", "Electrons between the atoms, as in an electride, count as an atom's unless the density has a maximum there.", "The values leave out spin–orbit coupling.", "The remaining notes are on the crystal's structure and ground state.", "r²SCAN puts the magnetic metals Cr, Fe and Co too low in energy beside many of their compounds, so one that has been made can seem unstable, most of all where that element is among its competing phases.", "r²SCAN can give a metal moments that are too large, or that the real one lacks, and can choose the wrong order."], "values": {"mean_charges_e": {"Co": 0.47, "Ni": 0.2, "Ir": -0.3}, "charges_of_unlike_sites_e": {"Ir1": -0.33, "Ir2": -0.31, "Ir3": -0.26}, "mean_basin_volumes_Å3": {"Co": 9.9, "Ni": 10.1, "Ir": 15.3}}, "structure": {"cell": {"a": 4.547, "b": 5.88, "c": 5.915, "alpha": 107.7, "beta": 105.07, "gamma": 97.92}, "sites": [["Co", "1a", 0, 0, 0], ["Co", "2i", 0.3618, 0.2621, 0.453], ["Ni", "2i", 0.4557, 0.0876, 0.818], ["Ir", "2i", 0.0942, 0.8226, 0.3643], ["Ir", "2i", 0.1864, 0.6433, 0.7286], ["Ir", "2i", 0.2769, 0.4528, 0.0923]], "relaxed_in": "r²SCAN", "starting_structure": "a calculated one from the Alexandria database"}, "ground_state": {"method": "r²SCAN", "program": "our DFT code", "energy_above_hull_meV_per_atom": 50, "magnetic_order": "antiferromagnetic"}, "run_times": {"this_property": ["Our DFT code, r²SCAN single point with Bader charges (22 atoms, 384 k-points, spin-polarised): 14 min on 16 vCPUs (Intel Xeon)."]}}